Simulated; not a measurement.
{"material": "amorphous SiO₂/largely crystalline HfO₂ with an oxide layer of 75% Sm and 25% Zr", "family": "dipole layers between amorphous silica and largely crystalline hafnia", "design": {"dopant": "Zr", "codopant": "Sm", "share": 75}, "added_cations_1e14_per_cm2": {"Sm": 5.44, "Zr": 1.81}, "method": "Learned potentials made this structure. NEP89 quenched the two films, and PET-MAD relaxed them, and then, with every mass set to 25 u, melted the middle of the stack at 5000 K, held it at 3200 K for 4.5 ps, cooled it to 1400 K in 9 ps and then to 100 K, and relaxed it. r²SCAN in our DFT code at 500 eV (PAW, Γ point, dipole correction) then relaxed it for up to 12 steps, towards 0.12 eV/Å. Atoms tagged 0 stayed where the potentials put them, and those tagged 2 moved as one body. The undoped stacks' and crystalline oxides' values were calculated beforehand in our DFT code, with the same PAW files. A threshold shift is the vacuum step of a blank, which is the same stack with a layer of HfO₂, less this stack's. The learned potential is poor for open 4f shells, so it melted Y in place of Sm, and only the DFT relaxation tells the two apart. There Sm is trivalent, with its 4f electrons held in the core, so their levels are left out of the gap.", "check_against_measurements": "This method missed its check: for six elements, differences between mean shifts were 0.32 V off, where 0.25 was allowed and predicting no change gives 0.44. That supports a large change's direction, and not its size. The other quantities are unchecked. No measured shift was compared for Sm. No measured shift was compared for Zr.", "limits": "There is no silicon channel, gate metal or fixed charge, and the layer was put at the interface by hand. The potentials have no explicit long-range electrostatics. PET-MAD's energies favour large dipoles more than r²SCAN's do, so it probably exaggerates differences between layers. The slab's free faces can set its gap. The melt's height is fixed by an assumed volume for each oxide, which the added thickness mostly repeats.", "note": "This is one small glass. Its step scatters from glass to glass by 0.6 to 1.2 V, depending on the layer, so only the mean of many is a prediction. A state's shares are as our DFT code divides it among the atoms, and another division would give other shares.", "caution": "Some of these results are doubtful; see the notes after them.", "zero_of_the_shifts": "The blank only adds HfO₂ to HfO₂, which should shift nothing, yet its vacuum step lies 0.26 ± 0.05 V from that of the stack with no layer, for an unknown cause. So the zero of these shifts is unsure by about that much, and those from the blank were mostly more negative than the measured ones.", "threshold_shift_of_all_cells_V": {"mean": -0.406, "standard_error": 0.067, "cells": 128, "mean_from_the_stack_with_no_layer": -0.142}, "r2SCAN": {"vacuum_step_hafnia_less_silica_eV": -0.903, "slab_gap_eV": 4.415, "highest_filled_state_shares": {"O": 0.95, "Si": 0.01, "Hf": 0.01, "Sm": 0.03, "Zr": 0.0}, "lowest_empty_state_shares": {"O": 0.4, "Si": 0.0, "Hf": 0.59, "Sm": 0.0, "Zr": 0.0}, "threshold_shift_V": -0.065, "largest_force_left_eV_per_angstrom": 1.098, "dopants": {"Sm": {"effective_coordination_number": 4.93, "oxygen_bond_angstrom": 2.307, "share_of_its_oxygens_on_Si": 0.3, "share_of_its_oxygens_on_Hf": 0.65}, "Zr": {"effective_coordination_number": 4.96, "oxygen_bond_angstrom": 2.058, "share_of_its_oxygens_on_Si": 0.6, "share_of_its_oxygens_on_Hf": 0.3}}, "Si_O_Si_bridges": 42, "oxygens_on_one_Si": 12, "O_O_bonds": 0}, "structure_from_the_learned_potentials": {"cell_angstrom": [10.5, 10.5, 29.0], "elements": "O O O Si O O Si O O Si Si Si O O Si Si O Si O Si O Si Si Si O O Si O Si O O O Si Si O O Si O O Si O O Si O O O O O O O O O O Si O Si Si O O Si O O O O O O O O Si O O O O Hf Hf O O O O O O O O Hf Hf O O Hf O O O Hf O O O O Hf Hf O O O O Hf O Hf O O O Hf O Hf Hf O O O O O Hf Hf Hf O O O Hf Hf O O Hf O Hf O O O Hf O Hf O O O O Hf O Hf O Sm O O O Sm Zr Sm O Zr O O O Sm O O O O O Sm Sm O", "tags": "011011110011110001000010000011011101011110111101000011001110011110001010212112212221211212111111112222111222212212111221122122111222221121122211111111111111111111111", "positions_angstrom": [[9.99, 1.163, 5.238], [7.534, 1.2, 10.69], [4.704, 9.661, 12.874], [6.334, 0.602, 7.028], [10.437, 8.397, 9.176], [3.661, 6.145, 12.856], [9.424, 2.085, 13.459], [0.733, 9.929, 11.205], [8.33, 4.993, 7.731], [7.31, 4.896, 8.995], [10.327, 1.786, 9.152], [4.175, 8.769, 9.633], [7.923, 8.956, 10.322], [9.48, 2.902, 9.952], [10.016, 8.405, 7.619], [2.273, 7.023, 6.848], [2.165, 5.665, 5.95], [7.854, 7.369, 10.819], [5.89, 4.426, 8.315], [10.462, 2.546, 6.028], [2.137, 4.033, 8.02], [7.879, 7.685, 5.805], [2.672, 5.024, 12.196], [8.198, 4.75, 6.114], [9.816, 9.944, 7.118], [5.176, 10.099, 6.476], [4.969, 8.501, 6.698], [7.59, 0.715, 6.01], [8.161, 2.694, 10.863], [7.33, 6.401, 9.62], [8.616, 7.689, 7.243], [6.254, 7.347, 14.763], [0.327, 6.219, 11.142], [1.172, 8.767, 10.176], [2.608, 6.528, 8.374], [7.271, 3.917, 10.305], [9.007, 10.452, 5.793], [0.262, 1.632, 12.595], [2.948, 4.868, 10.557], [7.95, 10.467, 9.702], [2.791, 0.801, 11.992], [3.49, 7.952, 6.254], [4.992, 7.14, 15.829], [1.337, 7.491, 11.148], [9.466, 0.422, 9.324], [4.636, 10.235, 10.247], [8.546, 9.016, 5.042], [8.442, 2.971, 12.436], [6.987, 0.029, 8.393], [0.841, 7.789, 6.898], [8.214, 6.169, 5.271], [1.482, 3.083, 5.667], [4.427, 7.736, 10.826], [4.354, 0.316, 11.757], [6.249, 7.796, 5.96], [5.566, 3.624, 6.916], [2.106, 5.185, 9.187], [9.298, 6.714, 11.309], [1.201, 1.661, 10.022], [2.477, 4.132, 6.435], [10.492, 2.224, 7.61], [8.507, 0.862, 13.958], [6.863, 7.312, 12.085], [2.557, 9.041, 9.374], [3.065, 3.714, 13.068], [5.664, 2.043, 7.228], [4.088, 3.887, 6.288], [4.992, 8.235, 8.287], [1.256, 0.934, 11.499], [6.736, 4.058, 5.867], [0.571, 5.433, 9.723], [9.41, 3.754, 5.684], [3.666, 0.397, 21.945], [9.239, 0.413, 19.862], [2.254, 5.654, 22.43], [10.309, 5.598, 19.871], [2.546, 9.149, 20.306], [8.874, 2.155, 23.909], [8.876, 9.151, 23.91], [2.507, 5.696, 20.31], [1.138, 0.404, 22.144], [6.39, 3.906, 22.145], [0.816, 9.155, 23.956], [8.929, 3.666, 16.446], [10.17, 0.404, 23.537], [9.85, 7.639, 15.076], [1.745, 9.35, 16.529], [2.254, 9.154, 22.43], [2.175, 2.112, 16.608], [8.875, 5.656, 23.912], [2.558, 2.151, 20.255], [9.138, 3.91, 19.875], [10.317, 2.222, 20.048], [0.14, 0.427, 18.312], [7.805, 5.69, 20.264], [5.112, 2.051, 20.019], [3.874, 7.379, 19.886], [6.567, 2.109, 18.51], [8.918, 7.398, 21.952], [3.624, 9.152, 23.903], [8.918, 0.399, 21.953], [0.816, 2.155, 23.957], [1.27, 9.166, 18.557], [5.087, 9.06, 19.72], [1.33, 5.768, 18.513], [6.39, 0.406, 22.144], [3.665, 3.901, 21.946], [1.137, 3.904, 22.142], [4.918, 7.404, 23.531], [2.621, 7.406, 18.353], [7.506, 9.155, 22.437], [2.252, 2.155, 22.429], [7.808, 0.432, 18.451], [6.064, 2.154, 23.958], [4.984, 5.7, 19.708], [7.803, 3.822, 18.357], [10.38, 3.702, 17.912], [4.917, 0.403, 23.53], [10.17, 3.903, 23.536], [1.307, 2.103, 18.54], [7.762, 2.179, 20.294], [1.139, 7.403, 22.143], [6.391, 7.406, 22.146], [3.968, 3.85, 19.838], [4.918, 3.904, 23.53], [6.064, 5.654, 23.958], [7.748, 9.063, 20.204], [6.672, 9.215, 18.335], [5.41, 7.684, 17.341], [7.504, 2.155, 22.436], [3.623, 2.152, 23.9], [3.625, 5.655, 23.901], [0.818, 5.653, 23.956], [10.17, 7.403, 23.536], [7.447, 2.3, 16.456], [9.121, 7.37, 19.774], [3.667, 7.4, 21.945], [4.874, 5.53, 16.097], [10.281, 9.109, 20.032], [8.915, 3.902, 21.953], [7.505, 5.655, 22.438], [6.064, 9.156, 23.958], [4.023, 0.334, 19.876], [0.11, 7.441, 18.112], [6.881, 0.635, 15.248], [5.316, 0.416, 17.811], [1.75, 5.557, 16.481], [9.736, 3.061, 14.732], [3.37, 0.376, 16.323], [5.006, 7.67, 12.732], [6.436, 5.551, 18.074], [1.039, 5.336, 12.34], [8.149, 7.487, 15.854], [2.685, 0.362, 18.428], [3.75, 7.875, 15.098], [2.496, 3.974, 18.456], [3.303, 3.98, 16.396], [7.887, 7.463, 18.099], [4.808, 1.777, 15.07], [7.379, 9.339, 16.332], [5.098, 3.602, 18.038], [5.26, 1.603, 12.057], [5.031, 3.089, 13.389], [1.496, 7.492, 15.54], [8.059, 5.438, 16.242]]}, "structure_after_r2SCAN": {"cell_angstrom": [10.5, 10.5, 29.0], "elements": "O O O Si O O Si O O Si Si Si O O Si Si O Si O Si O Si Si Si O O Si O Si O O O Si Si O O Si O O Si O O Si O O O O O O O O O O Si O Si Si O O Si O O O O O O O O Si O O O O Hf Hf O O O O O O O O Hf Hf O O Hf O O O Hf O O O O Hf Hf O O O O Hf O Hf O O O Hf O Hf Hf O O O O O Hf Hf Hf O O O Hf Hf O O Hf O Hf O O O Hf O Hf O O O O Hf O Hf O Sm O O O Sm Zr Sm O Zr O O O Sm O O O O O Sm Sm O", "tags": "011011110011110001000010000011011101011110111101000011001110011110001010212112212221211212111111112222111222212212111221122122111222221121122211111111111111111111111", "positions_angstrom": [[9.99, 1.163, 5.238], [7.489, 1.215, 10.61], [4.676, 9.448, 12.952], [6.334, 0.602, 7.028], [10.461, 8.398, 9.164], [4.056, 5.473, 12.444], [9.475, 1.756, 13.237], [0.816, 9.878, 11.185], [8.33, 4.993, 7.731], [7.31, 4.896, 8.995], [10.369, 1.751, 9.137], [4.193, 8.742, 9.633], [7.953, 8.954, 10.295], [9.543, 2.865, 9.95], [10.016, 8.405, 7.619], [2.273, 7.023, 6.848], [2.165, 5.665, 5.95], [7.869, 7.39, 10.838], [5.89, 4.426, 8.315], [10.462, 2.546, 6.028], [2.137, 4.033, 8.02], [7.879, 7.685, 5.805], [2.719, 4.718, 12.002], [8.198, 4.75, 6.114], [9.816, 9.944, 7.118], [5.176, 10.099, 6.476], [4.969, 8.501, 6.698], [7.59, 0.715, 6.01], [8.192, 2.668, 10.821], [7.33, 6.389, 9.663], [8.616, 7.689, 7.243], [5.746, 6.363, 14.341], [0.346, 6.228, 11.064], [1.224, 8.755, 10.119], [2.608, 6.528, 8.374], [7.33, 3.909, 10.284], [9.007, 10.452, 5.793], [0.409, 1.574, 12.456], [2.858, 4.636, 10.392], [7.962, 10.464, 9.685], [2.9, 0.711, 11.918], [3.49, 7.952, 6.254], [4.344, 6.329, 15.26], [1.388, 7.465, 11.078], [9.49, 0.401, 9.338], [4.778, 10.114, 10.366], [8.546, 9.016, 5.042], [8.523, 2.834, 12.382], [6.987, 0.029, 8.393], [0.841, 7.789, 6.898], [8.214, 6.169, 5.271], [1.482, 3.083, 5.667], [4.293, 7.583, 10.725], [4.449, 0.201, 11.876], [6.249, 7.796, 5.96], [5.566, 3.624, 6.916], [2.05, 5.18, 9.121], [9.335, 6.733, 11.298], [1.294, 1.578, 9.907], [2.477, 4.132, 6.435], [10.492, 2.224, 7.61], [8.607, 0.437, 13.463], [6.88, 7.426, 12.116], [2.604, 9.085, 9.331], [2.814, 3.372, 12.852], [5.664, 2.043, 7.228], [4.088, 3.887, 6.288], [4.992, 8.235, 8.287], [1.386, 0.876, 11.383], [6.736, 4.058, 5.867], [0.523, 5.453, 9.651], [9.41, 3.754, 5.684], [3.036, -0.274, 21.205], [8.578, -0.251, 19.104], [1.624, 4.983, 21.69], [9.682, 4.988, 19.23], [1.918, 8.452, 19.567], [8.244, 1.484, 23.17], [8.246, 8.48, 23.171], [1.871, 4.984, 19.56], [0.509, -0.266, 21.405], [5.76, 3.235, 21.405], [0.187, 8.484, 23.217], [8.397, 3.125, 15.858], [9.54, -0.267, 22.797], [9.213, 7.27, 14.35], [1.159, 8.683, 15.832], [1.625, 8.483, 21.69], [1.308, 1.241, 15.886], [8.245, 4.985, 23.172], [1.942, 1.493, 19.526], [8.608, 3.23, 19.192], [9.694, 1.521, 19.352], [-0.499, -0.262, 17.604], [7.177, 5.035, 19.501], [4.487, 1.376, 19.337], [3.224, 6.718, 19.133], [5.882, 1.468, 17.835], [8.288, 6.728, 21.213], [2.995, 8.481, 23.163], [8.288, -0.272, 21.214], [0.186, 1.484, 23.218], [0.654, 8.503, 17.819], [4.469, 8.378, 18.993], [0.661, 5.067, 17.804], [5.761, -0.264, 21.405], [3.035, 3.23, 21.207], [0.507, 3.233, 21.402], [4.288, 6.733, 22.792], [1.976, 6.702, 17.6], [6.876, 8.484, 21.698], [1.623, 1.484, 21.69], [7.213, -0.176, 17.58], [5.434, 1.483, 23.218], [4.339, 5.065, 19.122], [7.292, 3.053, 17.64], [9.827, 3.155, 17.361], [4.288, -0.268, 22.79], [9.54, 3.232, 22.796], [0.688, 1.395, 17.852], [7.124, 1.479, 19.564], [0.51, 6.732, 21.404], [5.761, 6.735, 21.407], [3.318, 3.217, 19.073], [4.288, 3.233, 22.791], [5.435, 4.983, 23.219], [7.114, 8.489, 19.454], [6.026, 8.623, 17.601], [4.733, 6.906, 16.749], [6.875, 1.484, 21.697], [2.993, 1.481, 23.161], [2.995, 4.984, 23.162], [0.188, 4.982, 23.217], [9.54, 6.732, 22.796], [6.739, 2.006, 15.41], [8.552, 6.763, 19.061], [3.037, 6.729, 21.206], [4.015, 4.741, 15.399], [9.661, 8.465, 19.346], [8.285, 3.232, 21.214], [6.875, 4.984, 21.699], [5.434, 8.485, 23.218], [3.414, -0.337, 19.164], [-0.552, 6.793, 17.44], [6.576, 0.103, 14.223], [4.68, -0.23, 17.22], [0.795, 4.968, 15.74], [9.809, 2.613, 14.554], [2.878, -0.296, 15.596], [4.89, 7.352, 12.587], [5.908, 4.906, 17.574], [1.162, 5.374, 12.269], [7.598, 6.931, 15.244], [2.07, -0.308, 17.734], [3.365, 7.305, 14.397], [1.898, 3.28, 17.623], [2.082, 3.165, 15.253], [7.308, 6.941, 17.383], [4.0, 1.583, 14.869], [6.581, 8.703, 15.505], [4.632, 3.025, 17.503], [5.428, 1.356, 12.462], [5.027, 3.186, 13.803], [0.828, 6.864, 14.7], [7.58, 4.855, 15.572]]}, "notes_on_the_results": {"known_limit": "Where our DFT code holds a lanthanide's 4f shell in the core, it uses pslibrary's PAW files with an added f projector. That projector was set by agreement with VASP, so a repeat in VASP isn't wholly independent. "}, "run_times": ["melt and quench of 2 cells with the learned potential PET-MAD, 64 runs (165 atoms): 2,221 to 6,675 s each on 4 vCPUs (AMD EPYC, Intel Xeon).", "r²SCAN relaxation in our DFT code, 128 runs (165 atoms): 161 to 1,222 s each on 16 vCPUs (AMD EPYC, Intel Xeon).", "HSE06 single point in our DFT code, 4 runs (165 atoms): 526 to 1,057 s each on 16 vCPUs (AMD EPYC, Intel Xeon)."]}